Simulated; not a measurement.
{"formula": "La2Ni9Sb", "space_group": "Cmmm", "property": "Mössbauer parameters", "of": {"nucleus": "121Sb"}, "method": {"name": "r²SCAN", "program": "dft", "known_error": "In our tests its isomer shifts missed 16 measured ones by 0.5 mm/s on average, and its quadrupole couplings missed 83 measured ones of various elements, three of them Sb's, by 10% in the median."}, "notes": ["The parameters are for atoms at rest. Velocities are for the γ ray of 37.13 keV. The coupling is eQVzz, for the ground level's tabulated quadrupole moment Q of −543 mb (Stone, IAEA, INDC(NDS)-0833, 2021).", "The hyperfine field rests on the calculated magnetic order, leaves out its orbital and dipolar parts, and isn't given as a value. At Sb in Pd₂MnSb it was 15% too large (Phys. Rev. C 13, OSTI 7362589).", "The isomer shift is against InSb, from the density at the nucleus by a straight line that is fitted to the measured shifts of 16 sites. In our tests that line put InSb itself at +0.47 mm/s, and not at zero. How well it ranks similar crystals hasn't been tested.", "Spin–orbit coupling is left out, which can move the gradients at and beside Sb. In our tests it moved some heavy elements' by next to nothing, and Bi's in Bi₂Se₃ by over half.", "The gradients are those of the magnetic state, whose order, uneven filling of the orbitals or slight distortion can give a site a gradient or an asymmetry that the structure's symmetry forbids.", "Where the asymmetry is near 1, the signs and Vzz's axis say little."], "caution": "The crystal's structure or ground state is in some doubt; see the notes after the results.", "values": {"sites": {"Sb": {"isomer_shift_mm_per_s": 2.91, "quadrupole_coupling_mm_per_s": 2.27, "Vzz_1e21_V_per_m2": -5.18, "asymmetry": 0.88, "Vzz_axis": "along a", "contact_hyperfine_field_T": null}}}, "structure": {"cell": {"a": 5.05, "b": 8.715, "c": 8.091}, "sites": [["La", "4k", 0, 0, 0.2308], ["Ni", "2b", 0.5, 0, 0], ["Ni", "4e", 0.25, 0.25, 0], ["Ni", "4f", 0.25, 0.25, 0.5], ["Ni", "8n", 0, 0.3242, 0.2418], ["Sb", "2c", 0.5, 0, 0.5]], "relaxed_in": "r²SCAN", "starting_structure": "a calculated one, made by putting other elements into a structure from the Materials Project or the Crystallography Open Database and relaxing it with the learned potential PET-OMat"}, "ground_state": {"method": "r²SCAN", "program": "dft", "energy_above_hull_meV_per_atom": 70, "magnetic_order": "ferromagnetic", "kind_of_order_is_decided_in_this_method": false}, "notes_on_the_results": {"notes": ["At Sb the calculation gives a contact hyperfine field of +0.7 T, counted as positive along the crystal's net spin moment.", "By Löwdin's projections, Sb's valence shell holds 1.51 s and 3.70 p electrons, of which the p orbital along the axis of Vzz holds 1.25 electrons, and the two across it 1.22 each on average. These counts move charge from anions to cations, so they compare only between sites with like neighbours, and to about 0.03 electron. In our tests an imbalance of under 0.2 electron followed the gradient poorly. In a few test crystals an s electron was worth about −19 mm/s of shift, and a p electron +1.", "The remaining notes are on the crystal's structure and ground state.", "The magnetic order is undecided, since the lowest states are too close to rank with confidence. DFT often gives a metal weak moments that the real one lacks, so this one's may not be real."]}, "run_times": {"this_property": ["r²SCAN single point with electric field gradients, 2 runs (12 atoms, spin-polarised): 56 s (480 k-points) and 2.4 min (1,024 k-points) on 16 vCPUs (Intel Xeon).", "r²SCAN single point (12 atoms, 480 k-points, spin-polarised): 78 s on 16 vCPUs (Intel Xeon).", "Together these used 74 vCPU-minutes."]}}